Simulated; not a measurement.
{"film": "amorphous In–Ga–Zn oxide (In:Ga:Zn = 10:1:1)", "defect": "an oxygen vacancy", "method": "Plane-wave PAW DFT in VASP 6.6.1, with the potentials In_d, Ga_d_GW, Zn, O and H, at 450 eV, in a periodic amorphous cell of about 72 metal atoms, made self-consistent at the one k-point (¼, ¼, ¼). Each run begins with a rough one in PBEsol, which in a charged cell gives a BRMIX warning, as it starts from neutral atoms. Every run is a single point at a structure that r²SCAN relaxed in our DFT code, in a cell that a learned potential had quenched. A defect's structure is a minimum from a search about one site. It needn't be the lowest there, nor its charge the stable one. The cell has one defect for about 100 O, and a uniform background cancels any charge. Its O are matched to the perfect film's by the least movement, which also names any vacant site, and a distance from the defect is from the nearest of that site and its H. The O K edge is the absorption of X-rays by one O's 1s electron, in the dipole approximation, as the mean of three polarisations. The cell is made self-consistent, without spin, with a whole 1s electron or half of one taken from that O and from the cell, in the meta-GGA r²SCAN or LAK. With that density held, the empty levels are found at four special k-points. A line's energy is its level, plus the cost in total energy of the whole hole in the same functional, plus one constant for each method, which puts crystalline ZnO's highest peak at 537.6 eV, the median of seven published spectra, which span 1.1 eV. Lines are Gaussians, 1 eV wide at half height, and there are no vibrations or excitations of a second electron. Everything is for 528 to 548 eV. The edge is where the cross-section first reaches 0.25 Mb, the mean energy is weighted by it, and a peak is a maximum that stands out by 3% of the highest. An initial-state shift is the depth of r²SCAN's 1s level with no hole, less the mean in the perfect cell. For that, the levels of the half of the atoms that lie furthest from the defect are aligned with the perfect cell's. The O is the hydroxyl's, or at a vacancy the one within 4 Å whose level the vacancy changes most, up or down. It's compared with the O at the same site of the perfect film. A film's spectrum would be the mean over all its O. The initial-state shifts aren't corrected for the charged defect's periodic images or background. In, Ga and Zn count as bonded to O within 2.65, 2.35 and 2.5 Å, and to H within 2.45, 2.2 and 2.25, and H to O within 1.3.", "film's_making": "The film is modelled by 7 cubic, periodic and stoichiometric cells of 177 atoms, with no surface and no hydrogen of their own. A learned potential cooled each from a melt, at 30 K/ps from 1,900 to 700 K, at no pressure. Most compositions were cooled more slowly, but those like this one then tend to crystallise. 1 more of this film's cells was dropped for beginning to crystallise. r²SCAN relaxed the cells to zero pressure, though a cube keeps a shear stress of about 1 GPa, and aged them: it put a vacancy (neutral, and +2) or a proton at each O, or a hydride beside each metal atom, relaxed, undid that and relaxed again, and kept any form that was over 0.04 eV lower with no O–O or metal–metal bond. A wider search can still find lower ones. A sputtered or ALD film isn't made so, and its structure may differ.", "known_errors": "At three sites in r²SCAN with a whole hole, a 3×3×3 mesh in place of the four k-points changed the cross-section by 1% on average, and moved the edge and peaks by at most 0.1 eV, though a faint peak can come or go. No larger cell was tried, and no second code has repeated a spectrum.", "lab_check": "Six measured peaks of crystalline β-Ga₂O₃, In₂O₃ and Mg(OH)₂ were compared with our nearest ones. On the scale that we had fixed beforehand, from the highest peaks of ZnO and MgO, r²SCAN's with a whole hole were 1.0 eV off on average, or 30% of the peaks' spacing, which misses our bar of 15%. That matched different peaks of MgO, so after seeing the spectra we set the scale here on ZnO alone. On it the miss is 0.5 eV (15%) with a whole hole in either functional, which is no fresh test. Half a hole does as well on the oxides, but gives no separate first peak in the hydroxide. The heights weren't checked, and we found no measured spectrum of a film like these or of a defect.", "series": "O K edges: oxygen vacancies in amorphous In–Ga–Zn oxide (In:Ga:Zn = 10:1:1)", "cell": {"name": "cell 6, site 122", "atoms_with_no_defect": "In60 Ga6 Zn6 O105", "side_Å": 13.31, "film's_density_g/cm³": 6.57}, "charge": "+2", "metals_about_the_vacant_site_in_the_perfect_film": "In2Zn2", "atoms_within_4_Å_of_the_defect_or_described_below,_by_their_numbers_in_this_cell,_xyz_in_Å": "the vacant site: 0.00 0.00 0.00; O 127: -0.86 1.76 -0.59; O 146: 1.67 0.72 1.15; Zn 68: 1.55 -1.22 0.91; In 57: -0.83 0.39 -2.16; In 17: 1.20 2.16 -0.37; Zn 70: -1.25 -0.54 2.10; O 140: 1.48 1.03 -2.24; O 79: 0.45 -1.46 2.49; O 130: 2.10 -2.02 -0.77; O 161: -2.89 0.37 1.24; O 158: -2.12 -2.15 1.20; O 74: -2.75 -0.28 -1.74; O 174: 0.01 -1.35 -3.04; In 45: 1.96 -1.01 -2.63; O 85: -0.68 0.95 3.30; In 41: -2.73 2.26 0.33; In 29: 1.39 0.54 3.45; In 8: -3.57 -1.33 -0.13", "O": "atom 146", "is": "the most changed O within 4 Å", "neighbours_(and_how_many_O_each_metal_has)": "Zn at 1.96 Å (4 O), In at 2.15 Å (5 O), In at 2.27 Å (6 O), In at 2.33 Å (6 O)", "from_the_defect_Å": 2.14, "in_the_perfect_film": "Zn at 2.03 Å (5 O), In at 2.11 Å (5 O), In at 2.16 Å (6 O), In at 2.28 Å (7 O)", "moved_from_there_Å": 0.54, "initial-state_shift_in_r²SCAN_eV": 0.08, "of_which_the_change_from_the_perfect_film_eV": 0.4, "absorption_in_the_perfect_film": {"cross-section_in_Mb_at_every_0.5_eV_from_528_eV": {"r²SCAN, whole hole": "0.00 0.00 0.00 0.01 0.02 0.07 0.16 0.29 0.48 0.67 0.76 0.80 0.82 0.73 0.57 0.56 0.63 0.67 0.66 0.70 0.80 0.82 0.72 0.63 0.53 0.47 0.46 0.45 0.45 0.44 0.41 0.37 0.37 0.40 0.44 0.47 0.45 0.38 0.34 0.33 0.33", "r²SCAN, half a hole": "0.00 0.00 0.01 0.02 0.06 0.12 0.20 0.33 0.52 0.71 0.83 0.83 0.82 0.73 0.64 0.69 0.78 0.80 0.74 0.77 0.88 0.92 0.91 0.83 0.70 0.63 0.57 0.56 0.56 0.53 0.46 0.43 0.45 0.48 0.53 0.55 0.50 0.43 0.40 0.38 0.39", "LAK, whole hole": "0.00 0.00 0.00 0.01 0.03 0.09 0.18 0.30 0.49 0.67 0.75 0.79 0.80 0.69 0.54 0.54 0.61 0.63 0.61 0.64 0.75 0.78 0.71 0.62 0.52 0.46 0.45 0.44 0.44 0.43 0.40 0.36 0.36 0.40 0.43 0.47 0.45 0.38 0.34 0.33 0.33"}, "peaks_in_eV_(and_Mb)": {"r²SCAN, whole hole": "534.0 (0.82), 538.3 (0.83), 545.6 (0.48)", "r²SCAN, half a hole": "533.2 (0.84), 536.3 (0.81), 538.7 (0.92), 545.3 (0.56)", "LAK, whole hole": "533.8 (0.80), 538.3 (0.79), 545.6 (0.47)"}, "edge_eV": {"r²SCAN, whole hole": 531.37, "r²SCAN, half a hole": 531.24, "LAK, whole hole": 531.33}, "mean_energy_eV": {"r²SCAN, whole hole": 538.62, "r²SCAN, half a hole": 538.73, "LAK, whole hole": 538.62}}, "absorption_with_the_defect": {"cross-section_in_Mb_at_every_0.5_eV_from_528_eV": {"r²SCAN, whole hole": "0.00 0.00 0.00 0.00 0.02 0.07 0.19 0.38 0.59 0.76 0.82 0.77 0.69 0.69 0.72 0.64 0.68 0.73 0.76 0.69 0.66 0.72 0.71 0.66 0.60 0.53 0.49 0.43 0.35 0.31 0.31 0.29 0.29 0.31 0.31 0.31 0.30 0.29 0.32 0.36 0.38", "r²SCAN, half a hole": "0.00 0.00 0.00 0.01 0.05 0.14 0.27 0.43 0.63 0.78 0.83 0.77 0.71 0.79 0.77 0.74 0.80 0.91 0.92 0.79 0.81 0.87 0.90 0.87 0.78 0.70 0.62 0.50 0.44 0.41 0.37 0.34 0.36 0.37 0.36 0.35 0.33 0.34 0.37 0.39 0.41", "LAK, whole hole": "0.00 0.00 0.00 0.01 0.03 0.09 0.23 0.42 0.61 0.74 0.76 0.72 0.68 0.70 0.69 0.61 0.66 0.74 0.75 0.66 0.63 0.68 0.66 0.62 0.56 0.50 0.47 0.42 0.35 0.31 0.31 0.30 0.29 0.30 0.30 0.30 0.29 0.29 0.32 0.36 0.38"}, "peaks_in_eV_(and_Mb)": {"r²SCAN, whole hole": "532.9 (0.82), 534.8 (0.73), 536.9 (0.76), 538.6 (0.72)", "r²SCAN, half a hole": "533.0 (0.83), 534.7 (0.80), 536.7 (0.94), 539.1 (0.90), 544.4 (0.37)", "LAK, whole hole": "532.8 (0.76), 534.7 (0.71), 536.8 (0.76), 538.6 (0.68)"}, "edge_eV": {"r²SCAN, whole hole": 531.17, "r²SCAN, half a hole": 530.92, "LAK, whole hole": 531.06}, "mean_energy_eV": {"r²SCAN, whole hole": 538.15, "r²SCAN, half a hole": 538.25, "LAK, whole hole": 538.11}}, "change_from_the_perfect_film_eV": {"edge": {"r²SCAN, whole hole": -0.2, "r²SCAN, half a hole": -0.31, "LAK, whole hole": -0.27}, "mean energy": {"r²SCAN, whole hole": -0.47, "r²SCAN, half a hole": -0.49, "LAK, whole hole": -0.51}}, "run_times": ["r²SCAN ground state, with core levels and field gradients, in VASP, 2 runs (176 to 177 atoms): 793 to 794 s each on 16 vCPUs (AMD EPYC, Intel Xeon).", "r²SCAN single point with a core hole, and its absorption at that density, in VASP, 2 runs (176 to 177 atoms): 1,630 to 3,260 s each on 16 vCPUs (AMD EPYC).", "r²SCAN single point with half a core hole, and its absorption at that density, in VASP, 2 runs (176 to 177 atoms): 2,930 to 3,197 s each on 16 vCPUs (AMD EPYC, Intel Xeon).", "LAK single point with a core hole, and its absorption at that density, in VASP, 2 runs (176 to 177 atoms): 1,889 to 3,272 s each on 16 vCPUs (AMD EPYC).", "LAK ground state, with core levels and field gradients, in VASP, 2 runs (176 to 177 atoms): 570 to 716 s each on 16 vCPUs (AMD EPYC, Intel Xeon)."]}